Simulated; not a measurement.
{"formula": "YPd5As", "space_group": "P4/mmm", "property": "electric field gradients and quadrupole couplings", "method": {"name": "r²SCAN", "program": "dft", "known_error": "In our tests on 74 crystals, 83 quadrupole couplings of various elements lay typically 10% from the measured ones, and within 25% four times in five, though small ones can be far off."}, "notes": ["The gradients are for atoms at rest. Vzz is the tensor's principal value of largest size. A coupling is the size of eQVzz/h, for the isotope's tabulated quadrupole moment Q (Stone, IAEA, INDC(NDS)-0833, 2021). A site's number counts its element's sites in the structure's order."], "caution": "Some of these results are doubtful; see the notes after them.", "structure": {"cell": {"a": 4.08, "c": 7.109}, "sites": [["Y", "1a", 0, 0, 0], ["Pd", "1c", 0.5, 0.5, 0], ["Pd", "4i", 0, 0.5, 0.2924], ["As", "1d", 0.5, 0.5, 0.5]], "relaxed_in": "r²SCAN", "starting_structure": "a calculated one from the Alexandria database"}, "values": {"sites": {"Y": {"Vzz_1e21_V_per_m2": -0.03}, "Pd1": {"Vzz_1e21_V_per_m2": null}, "Pd2": {"Vzz_1e21_V_per_m2": null}, "As": {"Vzz_1e21_V_per_m2": 3.78, "asymmetry": 0.0, "Vzz_axis": "along c", "isotope": "75As", "quadrupole_coupling_size_MHz": 28.4, "highest_NQR_line_MHz": 14.2}}}, "ground_state": {"method": "r²SCAN", "program": "dft", "energy_above_hull_meV_per_atom": 0, "magnetic_order": "none"}, "notes_on_the_results": {"notes": ["In 10²¹ V/m², Vzz comes out as −8.54 (asymmetry 0.00) at Pd1 and −1.64 (asymmetry 0.68) at Pd2. That isn't given as a value, since it's what is left of large parts that cancel, on which our codes have disagreed.", "By Löwdin's projections, As's p orbital along the axis of Vzz holds 1.15 electrons, and the two across it 1.20 each on average. These counts move charge from anions to cations, so they compare only between sites with like neighbours, and to about 0.03 electron. In our tests an imbalance of under 0.2 electron followed the gradient poorly.", "At Y, a coarser mesh of k-points may change the gradient by up to a quarter, or by 0.04 × 10²¹ V/m² where it is small.", "At Y the asymmetry comes out as 0.00. Only Vzz is given as a value, and it shows only that the gradient is near zero, since in a metal so small a one may be mostly the k-mesh's noise."]}, "run_times": {"this_property": ["r²SCAN single point with electric field gradients (7 atoms, 3,136 k-points): 10 s on 16 vCPUs (AMD EPYC).", "r²SCAN single point with electric field gradients (7 atoms, 1,536 k-points): 22 s on 4 vCPUs (AMD EPYC).", "r²SCAN single point (7 atoms, 720 k-points): 20 s on 4 vCPUs (AMD EPYC).", "Together these used 5.5 vCPU-minutes."]}}